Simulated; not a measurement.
{"formula": "K5YbMo4O16", "space_group": "C2/c", "property": "orbital make-up of the electronic states", "method": {"name": "r²SCAN, with Löwdin's projections of the states", "program": "our DFT code", "known_error": "In our tests on 61 crystals, our DFT code and VASP agreed within 0.05 eV on a centre and 1 point on a share nine times in ten, but another choice of orbitals often changes a share by 10 to 60% of itself, and typically moves a centre by 0.1 eV, or by 0.3 for an early metal's d and 0.7 for a metal's p."}, "notes": ["Our DFT code projects the states on free atoms' orbitals, made orthogonal by Löwdin's method, and our own script averages over energy, so counts and shares are approximate.", "A shell's centre is the mean energy of the middle 80% of its filled states, over all its element's atoms, and its marks are the means around their 10% and 90% points. Its count includes its share of the bonds, so a formally empty shell has one too.", "What a shell has below the lowest energy that is counted, as in the 2s bands of N, O and F, is left out, so its count can be short.", "Energies are from the valence-band top, and states are counted down to −12 eV, or −17 for K 3p. A shell may have gaps between its marks, so its centre is a mean and needn't be a level. Weight in a distant band can pull a mark far out, and the centre too.", "The shares of the highest filled and the lowest empty state are means over any states that are degenerate with them. Those within 0.3 eV can differ, since a flatter band nearby can outweigh that state.", "The rest of the states lies in shells that aren't named, such as most elements' outer s, or in no orbital, as between the atoms. Most metals' empty p shells aren't projected on, so their neighbours' counts and shares take in part of that weight.", "The d shell of Yb is wide enough to take in part of the neighbours' states, so its weight in the filled states can be too high.", "These states are calculated without spin–orbit coupling, which would split Yb 4f.", "The remaining notes are on the crystal's structure and ground state.", "r²SCAN binds trivalent Yb too weakly, by about 0.6 eV for each Yb atom beyond its usual error, and divalent YbCl₂ by 0.4, in our tests against measurement. It also puts Yb's filled 4f levels too high, which narrows the gap of a compound of divalent Yb or closes it.", "Beside the open 4f shell of trivalent Ce, Eu or Yb, the gap in r²SCAN usually opens at the 4f levels, and was 4 to 8 times too narrow in our tests on five oxides.", "With spin–orbit coupling a gap in r²SCAN is usually too narrow, so it needn't be nearer the real one than the gap without.", "r²SCAN can choose the wrong magnetic order, or give one to a crystal that really has none."], "caution": "The crystal's structure or ground state is in some doubt; see the notes after the results.", "structure": {"cell": {"a": 14.778, "b": 12.116, "c": 10.572, "beta": 114.32}, "sites": [["K", "4e", 0, 0.1075, 0.25], ["K", "8f", 0.2058, 0.3718, 0.5675], ["K", "8f", 0.2169, 0.0997, 0.063], ["Yb", "4e", 0, 0.6157, 0.25], ["Mo", "8f", 0.0903, 0.3646, 0.1375], ["Mo", "8f", 0.104, 0.1334, 0.6561], ["O", "8f", 0.0207, 0.0957, 0.9223], ["O", "8f", 0.0277, 0.3151, 0.4005], ["O", "8f", 0.1085, 0.4896, 0.2374], ["O", "8f", 0.0985, 0.3971, 0.9761], ["O", "8f", 0.1095, 0.2702, 0.7315], ["O", "8f", 0.1546, 0.1303, 0.5322], ["O", "8f", 0.1691, 0.0338, 0.7833], ["O", "8f", 0.1744, 0.2601, 0.2241]], "relaxed_in": "r²SCAN", "starting_structure": "a measured one from the Crystallography Open Database"}, "values": {"filled_shells": {"K 3p": {"electrons_per_atom": 6.0, "centre_eV": -11.17, "lower_mark_eV": -11.4, "upper_mark_eV": -11.0}, "Yb 5d": {"electrons_per_atom": 1.2, "centre_eV": -2.92, "lower_mark_eV": -4.3, "upper_mark_eV": -1.3}, "Yb 4f": {"electrons_per_atom": 13.0, "centre_eV": -1.24, "lower_mark_eV": -2.3, "upper_mark_eV": -0.2}, "Mo 4d": {"electrons_per_atom": 3.4, "centre_eV": -3.61, "lower_mark_eV": -4.2, "upper_mark_eV": -2.9}, "O 2p": {"electrons_per_atom": 4.8, "centre_eV": -1.92, "lower_mark_eV": -3.9, "upper_mark_eV": -0.5}}, "shares_within_0.3_eV_of_the_valence_band_top_percent": {"O 2p": 54, "Yb 4f": 44, "the rest": 1}, "shares_within_0.3_eV_of_the_conduction_band_bottom_percent": {"Yb 4f": 92, "O 2p": 6, "Mo 4d": 1, "the rest": 1}, "shares_of_the_highest_filled_state_percent": {"Yb 4f": 67, "O 2p": 31, "the rest": 1}, "shares_of_the_lowest_empty_state_percent": {"Yb 4f": 93, "O 2p": 5, "Mo 4d": 1, "the rest": 1}, "other_spins_edge_below_the_valence_band_top_eV": 0.24, "other_spins_edge_above_the_conduction_band_bottom_eV": 3.14, "top_and_bottom_have_opposite_spins": false}, "ground_state": {"method": "r²SCAN", "program": "our DFT code", "energy_above_hull_meV_per_atom": 0, "magnetic_order": "ferromagnetic", "kind_of_order_is_decided_in_this_method": false}, "notes_on_the_results": {"notes": ["The highest energy at which K 3p holds most of the states is −10.92 eV, and the next band begins 6.15 eV above that.", "The remaining notes are on the crystal's structure and ground state.", "The magnetic order is undecided, since the lowest states are too close to rank with confidence.", "The ground state's band edges weren't searched for again with spin–orbit coupling, so its gap with that may be too wide."]}, "run_times": {"this_property": ["Our DFT code, r²SCAN single point with density of states (52 atoms, 3×3×3 k-mesh, 6×6×6 k-mesh for the density of states, spin-polarised): 30 min on 16 vCPUs (Intel Xeon)."]}}